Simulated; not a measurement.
{"series": "Permittivity and gap: rutile TiO₂ with n times 2 Al for Ti and 1 O vacancy, in the lowest arrangement found, as a (100) film at +1% biaxial strain", "what_changes": "the share", "about": "These values are gathered from the members' own records, and the series may have further members that aren't given here. A pair of members is compared in the methods that have both. The methods disagree on it if two put it in opposite orders, each by more than any stated margin, and it's otherwise too close to tell if one is within that margin. Signs are counted likewise. A percentage is null where the mean size is within the margin. Agreement between methods doesn't show that they're right.", "quantities": [{"quantity": "1000 over the static permittivity normal to the film", "methods_and_checks": [{"for": ["n = 0"], "about": "DFT in VASP at 0 K, in small ordered cells, from structures that the learned potential PET-MAD proposed. Each functional has its own relaxations. A ferroelectric cell's permittivity is that of one frozen domain. So a dopant or strain that makes it more polar can lower it here, and yet raise it at room temperature, by bringing the Curie point nearer. No such permittivity has a check against measurements. Of the checks against measurements that bear on such cells, r²SCAN+rVV10 passed 1 and missed 3, as the members' records say. Undoped rutile TiO₂ is much too soft here. Its permittivity in r²SCAN+rVV10 is about 270 along a and 440 along c, against a measured 90 and 167 at room temperature, and 115 and 251 at 4 K (Samara and Peercy). So it probably turns polar too readily with strain or dopants. In PBEsol even the stress-free crystal distorts, by its vibration at (½, ½, ¼), which the real one doesn't."}, {"for": ["n = 1 in 16 formula units, Ti₁₄Al₂O₃₁", "n = 1 in 8 formula units, Ti₆Al₂O₁₅"], "about": "DFT in VASP at 0 K, in small ordered cells, from structures that the learned potential PET-MAD proposed. Each functional has its own relaxations. A ferroelectric cell's permittivity is that of one frozen domain. So a dopant or strain that makes it more polar can lower it here, and yet raise it at room temperature, by bringing the Curie point nearer. No such permittivity has a check against measurements. Of the checks against measurements that bear on such cells, r²SCAN+rVV10 passed 1 and missed 4, as the members' records say. It missed the check of changes with doping and alloying. A doped cell is one arrangement in one shape of cell, either of which can decide the sign of a change. Undoped rutile TiO₂ is much too soft here. Its permittivity in r²SCAN+rVV10 is about 270 along a and 440 along c, against a measured 90 and 167 at room temperature, and 115 and 251 at 4 K (Samara and Peercy). So it probably turns polar too readily with strain or dopants. In PBEsol even the stress-free crystal distorts, by its vibration at (½, ½, ¼), which the real one doesn't."}]}, {"quantity": "1000 over the mean static permittivity", "methods_and_checks": [{"for": ["n = 0"], "about": "DFT in VASP at 0 K, in small ordered cells, from structures that the learned potential PET-MAD proposed. Each functional has its own relaxations. A ferroelectric cell's permittivity is that of one frozen domain. So a dopant or strain that makes it more polar can lower it here, and yet raise it at room temperature, by bringing the Curie point nearer. No such permittivity has a check against measurements. Of the checks against measurements that bear on such cells, r²SCAN+rVV10 passed 1 and missed 3, as the members' records say. Undoped rutile TiO₂ is much too soft here. Its permittivity in r²SCAN+rVV10 is about 270 along a and 440 along c, against a measured 90 and 167 at room temperature, and 115 and 251 at 4 K (Samara and Peercy). So it probably turns polar too readily with strain or dopants. In PBEsol even the stress-free crystal distorts, by its vibration at (½, ½, ¼), which the real one doesn't."}, {"for": ["n = 1 in 16 formula units, Ti₁₄Al₂O₃₁", "n = 1 in 8 formula units, Ti₆Al₂O₁₅"], "about": "DFT in VASP at 0 K, in small ordered cells, from structures that the learned potential PET-MAD proposed. Each functional has its own relaxations. A ferroelectric cell's permittivity is that of one frozen domain. So a dopant or strain that makes it more polar can lower it here, and yet raise it at room temperature, by bringing the Curie point nearer. No such permittivity has a check against measurements. Of the checks against measurements that bear on such cells, r²SCAN+rVV10 passed 1 and missed 4, as the members' records say. It missed the check of changes with doping and alloying. A doped cell is one arrangement in one shape of cell, either of which can decide the sign of a change. Undoped rutile TiO₂ is much too soft here. Its permittivity in r²SCAN+rVV10 is about 270 along a and 440 along c, against a measured 90 and 167 at room temperature, and 115 and 251 at 4 K (Samara and Peercy). So it probably turns polar too readily with strain or dopants. In PBEsol even the stress-free crystal distorts, by its vibration at (½, ½, ¼), which the real one doesn't."}]}, {"quantity": "the permittivity between fields of ±1 MV/cm normal to the film", "methods_and_checks": [{"for": ["n = 0"], "about": "DFT in VASP at 0 K, in small ordered cells, from structures that the learned potential PET-MAD proposed. Each functional has its own relaxations. Of the checks against measurements that bear on such cells, r²SCAN+rVV10 passed none and missed 1, as the members' records say."}, {"for": ["n = 1 in 16 formula units, Ti₁₄Al₂O₃₁", "n = 1 in 8 formula units, Ti₆Al₂O₁₅"], "about": "DFT in VASP at 0 K, in small ordered cells, from structures that the learned potential PET-MAD proposed. Each functional has its own relaxations. Of the checks against measurements that bear on such cells, r²SCAN+rVV10 passed none and missed 1, as the members' records say. A doped cell is one arrangement in one shape of cell, either of which can decide the sign of a change."}]}, {"quantity": "the gap, in eV", "methods_and_checks": [{"for": ["n = 0"], "about": "DFT in VASP at 0 K, in small ordered cells, from structures that the learned potential PET-MAD proposed. Each functional has its own relaxations, but for the hybrids and any G₀W₀, which are on the r²SCAN+rVV10 structures. Of the checks against measurements that bear on such cells, HSE06 passed 1 and missed none, as the members' records say."}, {"for": ["n = 1 in 16 formula units, Ti₁₄Al₂O₃₁", "n = 1 in 8 formula units, Ti₆Al₂O₁₅"], "about": "DFT in VASP at 0 K, in small ordered cells, from structures that the learned potential PET-MAD proposed. Each functional has its own relaxations, but for the hybrids and any G₀W₀, which are on the r²SCAN+rVV10 structures. Of the checks against measurements that bear on such cells, HSE06 passed 1 and missed none, as the members' records say. A doped cell is one arrangement in one shape of cell, either of which can decide the sign of a change."}], "agreement": {"margin": 0.02, "all methods": {"on_each_pair's_order": {"agree": 3, "disagree": 0}}}}]}